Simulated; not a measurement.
{"formula": "C11H8N2OPbS", "space_group": "P-1", "property": "band gap", "method": {"name": "HSE06, without phonons or spin–orbit coupling, but for the values that name the coupling", "program": "dft", "known_error": ""}, "notes": ["The change that spin–orbit coupling makes to the gap is from HSE06 made self-consistent with it.", "Coordinates of k are in the reciprocal axes of the conventional cell."], "structure": {"cell": {"a": 7.789, "b": 8.309, "c": 8.972, "alpha": 79.71, "beta": 70.4, "gamma": 84.37}, "sites": [["N", "2i", 0.0837, 0.4898, 0.1978], ["N", "2i", 0.2378, 0.8447, 0.117], ["H", "2i", 0.0581, 0.8419, 0.7805], ["H", "2i", 0.0737, 0.2517, 0.6332], ["H", "2i", 0.0913, 0.8074, 0.4391], ["H", "2i", 0.1006, 0.0602, 0.5661], ["H", "2i", 0.1181, 0.2857, 0.9457], ["H", "2i", 0.3073, 0.1984, 0.3459], ["H", "2i", 0.3718, 0.2542, 0.6838], ["H", "2i", 0.3761, 0.9177, 0.4673], ["Pb", "2i", 0.3647, 0.572, 0.2098], ["C", "2i", 0.0012, 0.147, 0.6294], ["C", "2i", 0.0553, 0.0919, 0.1445], ["C", "2i", 0.0689, 0.5412, 0.7272], ["C", "2i", 0.1017, 0.9313, 0.2051], ["C", "2i", 0.1523, 0.1617, -0.0074], ["C", "2i", 0.2973, 0.0714, 0.8966], ["C", "2i", 0.3349, 0.9098, 0.9658], ["C", "2i", 0.404, 0.1326, 0.7384], ["C", "2i", 0.4188, 0.1243, 0.2782], ["C", "2i", 0.457, 0.9649, 0.3456], ["C", "2i", 0.4789, 0.8095, 0.876], ["O", "2i", 0.4899, 0.3411, 0.0581], ["S", "2i", 0.2792, 0.5846, 0.6287]], "relaxed_in": "r²SCAN+rVV10", "starting_structure": "a measured one from the Crystallography Open Database"}, "values": {"band_gap_eV": 3.09, "gap_type": "indirect", "valence_top_at": "zone-boundary point k = (0.5, 0.5, 0.5)", "conduction_bottom_at": "zone-boundary point k = (0, 0, 0.5)", "least_direct_gap_eV": 3.13, "least_direct_gap_at": "zone-boundary point k = (0, 0.5, 0)", "band_gap_with_spin_orbit_eV": 3.04, "least_direct_gap_with_spin_orbit_eV": 3.08}, "ground_state": {"method": "r²SCAN+rVV10", "program": "dft", "energy_above_hull_meV_per_atom": 209, "band_gap_eV": 2.42, "band_gap_with_spin_orbit_eV": 2.4, "magnetic_order": "none"}, "run_times": {"this_property": ["HSE06 single point with band energies (48 atoms, 3×3×3 k-mesh, bands at 9 k-points): 73 s on 32 vCPUs (Intel Xeon).", "HSE06 single point with band energies (48 atoms, 8 k-points, bands at 2 k-points): 43 s on 16 vCPUs (Intel Xeon).", "HSE06+SOC single point with band energies (48 atoms, 8 k-points, bands at 2 k-points): 3.0 min on 32 vCPUs (Intel Xeon).", "Together these used 2.4 vCPU-hours."]}}